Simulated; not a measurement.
{"formula": "Ag2PSe3", "space_group": "P2_12_12_1", "property": "point defect", "of": {"defect": "I on Se's site", "site": ["Se", "4a", 0.2051, 0.8831, 0.745]}, "method": {"name": "DD-RSH-CAM supercell at one k-point, with the atoms held where r²SCAN left them after a search in PBEsol, and corrected for its size", "program": "VASP 6.6.1, with our DFT code for the band gap and the permittivities, and pydefect 0.10.1 for the correction", "known_error": "Seventeen donors' levels were 0.19 eV from measured ones on average, but the six deeper than 0.1 eV were 0.4 off and the worst 1.7."}, "notes": ["Charges from +1 to −1 were calculated, in a supercell of 96 atoms whose images lie 13.2 Å apart. There, at one mean-value k-point, away from Γ, VASP relaxed 13 defect structures with PBEsol, and then, with r²SCAN, the best at each charge that the defect held. A relaxation stops, often at its first step in the second functional, once it is predicted to gain under 4 meV more in the first or 8 meV in the second, and that gain is counted. One that runs out of steps may have up to 50 meV left. The size correction (after Kumagai and Oba) uses a static permittivity taken as 11.4 to 14.2 by axis. In our DFT code's perturbation theory with r²SCAN a polar vibration is too near zero in frequency to fix the permittivity, and that vibration is taken as real and very soft. Of three sites it is on the one that is lowest at a charge of +1, by 0.01 and 0.01 eV in PBEsol. Its other charges were started only there, and on another site its levels may differ. Of the six sites that Se has, only three were calculated.", "Only the nearest neighbours are listed, so longer bonds may be left out.", "The remaining notes are on the crystal's structure and ground state.", "r²SCAN puts Cu's and Ag's filled d levels too high, so such a compound's gap is typically 0.6 to 1.1 eV too narrow, and can close."], "caution": "Some of these results are doubtful; see the notes after them.", "structure": {"cell": {"a": 6.583, "b": 11.653, "c": 14.475}, "sites": [["Ag", "4a", 0.0325, 0.1966, 0.1094], ["Ag", "4a", 0.081, 0.3834, 0.6256], ["Ag", "4a", 0.0884, 0.6391, 0.6122], ["Ag", "4a", 0.2279, 0.2883, 0.3715], ["P", "4a", 0.07, 0.0049, 0.4558], ["P", "4a", 0.1112, 0.9707, 0.2991], ["Se", "4a", 0.0831, 0.6753, 0.0367], ["Se", "4a", 0.1103, 0.363, 0.9859], ["Se", "4a", 0.1288, 0.9868, 0.0187], ["Se", "4a", 0.1937, 0.4725, 0.2616], ["Se", "4a", 0.2051, 0.8831, 0.745], ["Se", "4a", 0.2364, 0.1962, 0.7867]], "relaxed_in": "r²SCAN", "starting_structure": "a measured one from the Crystallography Open Database"}, "values": {"host_band_gap_eV": 2.17, "stable_charges": [1, 0, -1], "transition_levels": [{"charges": "+1/0", "above_valence_band_eV": 1.0, "below_conduction_band_eV": 1.17}, {"charges": "0/-1", "above_valence_band_eV": 1.17, "below_conduction_band_eV": 1.0}]}, "ground_state": {"method": "r²SCAN", "program": "our DFT code", "energy_above_hull_meV_per_atom": 0, "magnetic_order": "none"}, "notes_on_the_results": {"notes": ["VASP then ran DD-RSH-CAM on three of the defect's structures and on the perfect cell, with the atoms held. Those are the states that were stable in r²SCAN or might become so, and the hybrid hasn't tested any other charge. The valence-band top is the perfect cell's highest level, moved by r²SCAN's step from its k-point to the true top, and the gap of 2.2 eV is DD-RSH-CAM's by our DFT code. DD-RSH-CAM's share of exact exchange falls from 100% at short range to 12% at long range, which is the inverse of the crystal's electronic permittivity, and is half way between at 0.4 Å.", "As the Fermi level rises through the gap, the defect's charge goes from +1 to 0, then −1. (+1/0) lies 1.00 eV above the valence-band top and 1.17 eV below the conduction-band bottom. (0/−1) lies 1.17 eV above the valence-band top and 1.00 eV below the conduction-band bottom.", "Counting from the valence-band top, the study from r²SCAN's energies, in HSE06's gap of 1.9 eV, has (+1/0) at 0.75 eV; (0/−1) at 0.99 eV. That puts (+1/0) 1.12 eV and (0/−1) 0.88 eV below HSE06's conduction-band bottom.", "At a charge of +1, it has 1 P at 2.63 Å and 3 Ag at 2.85 to 3.08 Å, where Se had 1 P at 2.23 Å and 3 Ag at 2.66 to 2.77 Å. At a charge of 0, with one unpaired electron and 63% of the atoms' spin on one I, one P and one Se, it has 4 Ag at 2.85 to 3.07 Å, 1 P at 2.96 Å and 1 Se at 3.42 Å, where Se had 1 P at 2.23 Å and 3 Ag at 2.66 to 2.77 Å, and lies 0.5 Å off the site. At a charge of −1, it has 4 Ag at 2.83 to 2.93 Å, 1 P at 3.20 Å and 1 Se at 3.27 Å, where Se had 1 P at 2.23 Å and 3 Ag at 2.66 to 2.77 Å, and lies 0.8 Å off the site.", "The charge 0 is stable by only 0.08 eV, which is within this method's error, so it may not be stable at all."]}, "run_times": {"this_property": ["Our DFT code, r²SCAN DFPT permittivity and Born charges with their ground state (48 atoms, 24 k-points, further k-points of its own for the field's response): 4.3 min on 16 vCPUs (AMD EPYC).", "Our DFT code, RPA@r²SCAN dielectric matrix at one q-point with its ground state (48 atoms, 2 k-points, 4,633 empty bands, 100 eV screening cutoff): 42 min on 16 vCPUs (AMD EPYC).", "Our DFT code, DD-RSH-CAM single point (48 atoms, 4 k-points): 6.2 min on 32 vCPUs (AMD EPYC).", "Our DFT code, DD-RSH-CAM's screened stand-in single point with band energies (48 atoms, 4 k-points, bands at 3 k-points): 11 min on 32 vCPUs (AMD EPYC).", "Our DFT code, r²SCAN single point (48 atoms, 8 k-points): 75 s on 4 vCPUs (AMD EPYC).", "Our DFT code, HSE06 single point with band energies (48 atoms, 4 k-points, bands at 3 k-points): 8.9 min on 32 vCPUs (Intel Xeon).", "Our DFT code, r²SCAN single point with band energies (48 atoms, 30 k-points, bands at 4 k-points): 68 s on 16 vCPUs (AMD EPYC).", "Our DFT code, r²SCAN DFPT Γ-point phonons, permittivity and Born charges with their ground state (48 atoms, 24 k-points, further k-points of its own for the field's response): 25 min on 16 vCPUs (AMD EPYC).", "pydefect, finite-size charge corrections, 14 runs: 2 to 3 s each on 4 vCPUs, summing to 33 s.", "Its runs, timed or not, include those on the perfect crystal, and the semilocal search for the defect's structures."]}}